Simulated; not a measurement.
{"material": "amorphous SiO₂/largely crystalline HfO₂ with an oxide layer of 75% Mo and 25% In", "family": "dipole layers between amorphous silica and largely crystalline hafnia", "design": {"dopant": "Mo", "codopant": "In", "share": 25}, "added_cations_1e14_per_cm2": {"In": 1.81, "Mo": 5.44}, "method": "Learned potentials made this structure. NEP89 quenched the two films, and PET-MAD relaxed them, and then, with every mass set to 25 u, melted the middle of the stack at 5000 K, held it at 3200 K for 4.5 ps, cooled it to 1400 K in 9 ps and then to 100 K, and relaxed it. r²SCAN at 500 eV (PAW, Γ point, dipole correction) then relaxed it for up to 12 steps, towards 0.12 eV/Å. Atoms tagged 0 stayed where the potentials put them, and those tagged 2 moved as one body. The undoped stacks' and crystalline oxides' values were calculated beforehand in the DFT code, with the same PAW files. A threshold shift is the vacuum step of a blank, which is the same stack with a layer of HfO₂, less this stack's.", "check_against_measurements": "This method missed its check: for six elements, differences between mean shifts were 0.32 V off, where 0.25 was allowed and predicting no change gives 0.44. That supports a large change's direction, and not its size. The other quantities are unchecked. No measured shift was compared for In. No measured shift was compared for Mo.", "limits": "There is no silicon channel, gate metal or fixed charge, and the layer was put at the interface by hand. The potentials have no explicit long-range electrostatics. PET-MAD's energies favour large dipoles more than r²SCAN's do, so it probably exaggerates differences between layers. The slab's free faces can set its gap. The melt's height is fixed by an assumed volume for each oxide, which the added thickness mostly repeats.", "note": "This is one small glass. Its step scatters from glass to glass by 0.6 to 1.2 V, depending on the layer, so only the mean of many is a prediction. A state's shares are as the DFT code divides it among the atoms, and another division would give other shares.", "zero_of_the_shifts": "The blank only adds HfO₂ to HfO₂, which should shift nothing, yet its vacuum step lies 0.26 ± 0.05 V from that of the stack with no layer, for an unknown cause. So the zero of these shifts is unsure by about that much, and those from the blank were mostly more negative than the measured ones.", "threshold_shift_of_all_cells_V": {"mean": -0.289, "standard_error": 0.073, "cells": 125, "mean_from_the_stack_with_no_layer": -0.028}, "r2SCAN": {"vacuum_step_hafnia_less_silica_eV": -0.365, "slab_gap_eV": 1.852, "highest_filled_state_shares": {"O": 0.95, "Si": 0.0, "Hf": 0.05, "Mo": 0.0, "In": 0.0}, "lowest_empty_state_shares": {"O": 0.41, "Si": 0.01, "Hf": 0.01, "Mo": 0.57, "In": 0.0}, "threshold_shift_V": -1.475, "largest_force_left_eV_per_angstrom": 0.453, "dopants": {"In": {"effective_coordination_number": 5.41, "oxygen_bond_angstrom": 2.157, "share_of_its_oxygens_on_Si": 0.2, "share_of_its_oxygens_on_Hf": 0.6}, "Mo": {"effective_coordination_number": 4.03, "oxygen_bond_angstrom": 1.797, "share_of_its_oxygens_on_Si": 0.28, "share_of_its_oxygens_on_Hf": 0.4}}, "Si_O_Si_bridges": 44, "oxygens_on_one_Si": 8, "O_O_bonds": 0}, "structure_from_the_learned_potentials": {"cell_angstrom": [10.5, 10.5, 31.0], "elements": "O Si O Si O O Si Si O Si O Si O O O O Si O O O O Si Si O O O Si O O O O O Si O O O O Si O O O O Si O O Si Si Si O O O Si O O Si O O O O O O Si Si O O O O O Si Si Si Si O Hf O O Hf O O O Hf Hf O O O Hf O Hf O Hf O O Hf O O O O Hf O O O O O Hf Hf O O Hf Hf O O Hf Hf O Hf O O Hf O O O O O O O O Hf O Hf O Hf O O O O O O Hf O O O Hf Hf Hf O Mo O O Mo O O O O O O O O O Mo In O O O O O Mo Mo O O In Mo O O", "tags": "00111000011111000101011110011001010101110110101111110011011000000000001111222222211212111121222212111111212122222222212111122221112212121111211111111111111111111111111111111", "positions_angstrom": [[10.264, 2.8, 5.736], [2.263, 7.018, 7.281], [5.927, 6.035, 12.431], [4.798, 3.061, 15.264], [3.614, 9.076, 10.678], [3.798, 2.827, 8.526], [10.419, 5.594, 7.776], [8.931, 3.667, 6.245], [3.517, 6.931, 6.278], [4.281, 9.68, 12.034], [5.918, 1.991, 9.871], [4.479, 2.734, 10.004], [9.932, 4.117, 12.628], [5.635, 10.284, 11.385], [2.628, 7.058, 8.861], [5.298, 7.05, 8.101], [6.586, 6.3, 8.694], [6.646, 10.44, 14.847], [7.691, 7.498, 8.759], [8.541, 6.469, 10.967], [1.378, 5.684, 7.097], [8.92, 0.38, 11.659], [3.6, 1.914, 12.703], [9.229, 2.669, 10.297], [10.487, 0.207, 11.16], [4.754, 1.205, 6.584], [3.985, 2.627, 6.921], [7.864, 0.281, 10.405], [2.362, 2.944, 13.013], [5.816, 10.239, 8.555], [1.142, 0.468, 6.366], [3.494, 0.295, 12.937], [9.658, 3.0, 8.806], [2.063, 3.28, 19.285], [2.437, 2.69, 6.373], [3.572, 5.376, 13.547], [10.167, 6.987, 8.553], [7.574, 5.702, 12.082], [4.477, 4.137, 10.815], [4.794, 2.512, 13.687], [7.506, 3.908, 5.459], [1.313, 8.226, 10.819], [6.295, 0.402, 10.007], [3.308, 9.922, 7.676], [7.715, 6.04, 17.567], [5.055, 7.336, 6.514], [0.414, 9.458, 10.194], [9.005, 7.347, 9.67], [6.142, 5.818, 10.116], [8.673, 1.759, 12.5], [9.445, 8.796, 10.124], [4.931, 5.626, 11.166], [1.452, 8.335, 6.772], [1.031, 9.946, 8.773], [2.789, 7.722, 10.328], [3.654, 1.853, 11.072], [5.306, 8.948, 6.29], [3.624, 6.571, 11.128], [4.438, 8.44, 13.14], [5.923, 6.235, 5.649], [10.247, 4.506, 8.958], [1.723, 9.815, 7.351], [6.281, 4.722, 6.22], [6.855, 5.044, 7.709], [4.933, 3.802, 6.292], [8.547, 2.899, 7.628], [9.44, 5.187, 6.555], [0.447, 2.175, 8.221], [0.943, 2.064, 6.652], [4.836, 10.209, 7.249], [2.478, 4.22, 14.013], [8.897, 3.218, 11.809], [9.515, 5.061, 19.75], [9.481, 0.937, 21.442], [0.586, 6.309, 25.478], [0.58, 8.751, 25.54], [9.335, 2.363, 25.117], [2.331, 6.358, 23.519], [4.081, 6.308, 25.476], [2.332, 1.111, 23.535], [2.331, 7.604, 25.108], [9.301, 1.129, 18.043], [5.734, 10.384, 19.343], [9.332, 9.083, 23.726], [4.508, 7.416, 18.207], [5.834, 2.363, 25.117], [2.635, 8.349, 20.756], [6.007, 6.301, 21.307], [2.399, 5.839, 19.686], [0.822, 9.213, 19.865], [5.829, 6.362, 23.518], [8.998, 2.117, 19.854], [0.584, 4.946, 24.001], [2.332, 3.829, 23.72], [7.583, 8.751, 25.541], [0.583, 3.508, 25.536], [7.715, 10.358, 21.822], [9.332, 7.607, 25.11], [2.363, 0.162, 19.642], [10.097, 7.586, 18.219], [7.572, 5.163, 21.921], [9.121, 0.74, 15.857], [4.028, 5.546, 21.716], [7.287, 9.256, 20.223], [4.082, 10.198, 24.017], [0.629, 5.137, 21.87], [9.335, 6.359, 23.522], [2.075, 6.608, 21.485], [7.584, 10.199, 24.02], [5.834, 3.834, 23.722], [7.584, 1.066, 25.494], [2.333, 2.361, 25.118], [0.582, 10.198, 24.018], [9.336, 3.829, 23.718], [7.586, 4.945, 23.999], [0.586, 1.064, 25.494], [4.081, 8.749, 25.538], [9.323, 6.143, 21.337], [4.084, 1.063, 25.493], [4.043, 10.26, 17.623], [0.259, 7.588, 20.978], [9.61, 6.332, 15.689], [0.611, 10.251, 21.736], [5.834, 9.087, 23.73], [7.586, 3.508, 25.532], [5.833, 1.115, 23.535], [5.832, 7.605, 25.108], [10.408, 2.714, 17.865], [2.6, 6.56, 17.786], [3.926, 10.4, 21.896], [4.082, 4.945, 24.001], [2.332, 9.084, 23.727], [5.511, 8.191, 20.662], [9.333, 1.11, 23.536], [7.216, 1.306, 17.729], [7.581, 6.311, 25.472], [2.147, 8.544, 18.269], [2.605, 1.233, 21.424], [5.756, 4.208, 15.784], [3.747, 2.805, 21.278], [4.082, 3.506, 25.534], [4.046, 9.03, 19.476], [0.117, 3.474, 19.842], [3.809, 4.24, 19.955], [9.293, 10.097, 19.767], [5.456, 1.163, 17.919], [4.93, 1.732, 16.219], [7.696, 8.694, 18.097], [8.694, 7.471, 17.236], [0.384, 10.332, 17.907], [1.228, 5.427, 17.058], [5.764, 6.881, 15.203], [3.763, 4.799, 17.788], [3.185, 3.594, 15.369], [8.546, 8.556, 15.577], [3.191, 7.18, 15.536], [0.553, 2.291, 21.415], [4.914, 2.509, 18.818], [4.347, 6.964, 14.275], [1.891, 3.536, 17.202], [7.855, 7.452, 20.804], [5.672, 5.18, 19.682], [8.698, 9.84, 12.935], [7.536, 4.114, 11.724], [2.18, 1.53, 16.74], [2.134, 10.328, 17.146], [8.292, 10.12, 14.755], [8.283, 5.989, 13.503], [9.009, 3.75, 15.224], [5.677, 5.568, 17.512], [9.677, 5.06, 14.43], [1.093, 4.897, 14.397], [1.938, 9.59, 15.65]]}, "structure_after_r2SCAN": {"cell_angstrom": [10.5, 10.5, 31.0], "elements": "O Si O Si O O Si Si O Si O Si O O O O Si O O O O Si Si O O O Si O O O O O Si O O O O Si O O O O Si O O Si Si Si O O O Si O O Si O O O O O O Si Si O O O O O Si Si Si Si O Hf O O Hf O O O Hf Hf O O O Hf O Hf O Hf O O Hf O O O O Hf O O O O O Hf Hf O O Hf Hf O O Hf Hf O Hf O O Hf O O O O O O O O Hf O Hf O Hf O O O O O O Hf O O O Hf Hf Hf O Mo O O Mo O O O O O O O O O Mo In O O O O O Mo Mo O O In Mo O O", "tags": "00111000011111000101011110011001010101110110101111110011011000000000001111222222211212111121222212111111212122222222212111122221112212121111211111111111111111111111111111111", "positions_angstrom": [[10.264, 2.8, 5.736], [2.263, 7.018, 7.281], [6.135, 6.013, 12.406], [4.778, 2.849, 14.889], [3.848, 8.975, 10.547], [3.798, 2.827, 8.526], [10.419, 5.594, 7.776], [8.931, 3.667, 6.245], [3.517, 6.931, 6.278], [4.457, 9.591, 11.918], [6.054, 2.002, 9.771], [4.58, 2.659, 9.922], [10.044, 3.854, 12.655], [5.808, 10.278, 11.335], [2.628, 7.058, 8.861], [5.298, 7.05, 8.101], [6.586, 6.3, 8.694], [6.432, 10.233, 14.433], [7.691, 7.498, 8.759], [8.606, 6.366, 10.904], [1.378, 5.684, 7.097], [8.942, 0.264, 11.488], [3.634, 1.716, 12.42], [9.282, 2.612, 10.292], [10.548, 0.187, 11.139], [4.754, 1.205, 6.584], [3.985, 2.627, 6.921], [7.979, 0.252, 10.165], [2.443, 2.815, 12.588], [5.816, 10.239, 8.555], [1.142, 0.468, 6.366], [3.507, 0.122, 12.75], [9.658, 3.0, 8.806], [1.912, 2.75, 18.802], [2.437, 2.69, 6.373], [4.013, 5.085, 13.035], [10.167, 6.987, 8.553], [7.77, 5.602, 12.105], [4.559, 3.985, 10.817], [4.874, 2.29, 13.335], [7.506, 3.908, 5.459], [1.477, 8.272, 10.846], [6.39, 0.41, 9.931], [3.308, 9.922, 7.676], [7.676, 5.727, 17.049], [5.055, 7.336, 6.514], [0.504, 9.425, 10.21], [9.016, 7.326, 9.662], [6.102, 5.743, 10.091], [8.617, 1.576, 12.418], [9.542, 8.723, 10.19], [4.962, 5.472, 11.257], [1.452, 8.335, 6.772], [1.031, 9.946, 8.773], [2.909, 7.681, 10.31], [3.761, 1.59, 10.806], [5.306, 8.948, 6.29], [3.699, 6.498, 11.076], [4.692, 8.357, 12.998], [5.923, 6.235, 5.649], [10.247, 4.506, 8.958], [1.723, 9.815, 7.351], [6.281, 4.722, 6.22], [6.855, 5.044, 7.709], [4.933, 3.802, 6.292], [8.547, 2.899, 7.628], [9.44, 5.187, 6.555], [0.447, 2.175, 8.221], [0.943, 2.064, 6.652], [4.836, 10.209, 7.249], [2.692, 4.149, 13.487], [8.94, 3.065, 11.828], [9.318, 4.583, 19.125], [9.271, 0.419, 20.874], [0.375, 5.727, 24.876], [0.37, 8.168, 24.938], [9.124, 1.78, 24.515], [2.12, 5.776, 22.917], [3.87, 5.726, 24.874], [2.121, 0.528, 22.933], [2.12, 7.022, 24.506], [9.156, 0.702, 17.531], [5.618, 9.977, 18.888], [9.121, 8.501, 23.124], [4.355, 6.865, 17.582], [5.623, 1.78, 24.515], [2.381, 7.808, 20.217], [5.819, 5.832, 20.756], [2.151, 5.338, 19.055], [0.573, 8.633, 19.318], [5.618, 5.78, 22.917], [8.831, 1.692, 19.348], [0.374, 4.363, 23.399], [2.121, 3.246, 23.118], [7.372, 8.169, 24.939], [0.372, 2.925, 24.934], [7.545, 9.792, 21.242], [9.121, 7.024, 24.508], [2.008, -0.273, 19.082], [9.919, 7.254, 17.976], [7.362, 4.634, 21.33], [8.946, 0.585, 15.388], [3.812, 5.049, 21.119], [7.095, 8.743, 19.626], [3.872, 9.615, 23.415], [0.405, 4.533, 21.224], [9.124, 5.776, 22.92], [1.842, 6.052, 20.886], [7.373, 9.616, 23.418], [5.623, 3.251, 23.12], [7.373, 0.483, 24.892], [2.122, 1.778, 24.516], [0.372, 9.615, 23.416], [9.125, 3.246, 23.116], [7.375, 4.363, 23.397], [0.375, 0.481, 24.892], [3.87, 8.167, 24.936], [9.089, 5.618, 20.735], [3.873, 0.481, 24.891], [3.872, 9.93, 17.24], [0.038, 7.062, 20.536], [9.836, 6.468, 15.436], [0.381, 9.717, 21.192], [5.623, 8.505, 23.128], [7.375, 2.925, 24.93], [5.622, 0.532, 22.933], [5.621, 7.023, 24.506], [10.326, 2.249, 17.402], [2.527, 6.131, 17.216], [3.706, 9.898, 21.054], [3.871, 4.362, 23.399], [2.121, 8.501, 23.125], [5.301, 7.726, 20.114], [9.122, 0.527, 22.934], [7.07, 0.871, 17.254], [7.37, 5.728, 24.87], [2.004, 8.089, 17.736], [2.293, 0.845, 20.831], [5.772, 3.997, 15.354], [3.523, 2.334, 20.82], [3.871, 2.924, 24.932], [3.79, 8.843, 19.237], [-0.049, 3.025, 19.363], [3.652, 3.737, 19.428], [9.144, 9.668, 19.186], [5.312, 0.762, 17.491], [4.794, 1.542, 15.868], [7.549, 8.395, 17.558], [8.636, 7.155, 16.784], [0.184, 9.861, 17.184], [1.212, 4.974, 16.136], [5.96, 6.811, 15.062], [3.609, 4.257, 17.305], [3.205, 3.45, 14.88], [8.346, 8.379, 15.175], [3.351, 6.715, 15.029], [0.368, 1.77, 20.91], [4.82, 2.06, 18.489], [4.688, 6.771, 13.955], [1.783, 3.07, 16.696], [7.627, 6.912, 20.186], [5.524, 4.686, 19.157], [8.584, 9.594, 12.591], [7.626, 4.023, 11.744], [2.038, 1.085, 16.113], [1.974, 9.891, 16.621], [8.09, 9.922, 14.365], [8.598, 5.833, 13.456], [9.513, 3.705, 15.188], [5.574, 5.208, 17.084], [10.142, 4.998, 14.35], [1.42, 5.102, 13.609], [1.972, 9.083, 15.156]]}, "run_times": ["melt and quench of 2 cells with the learned potential PET-MAD, 64 runs (173 atoms): 3,303 to 6,552 s each on 4 vCPUs (AMD EPYC).", "r²SCAN relaxation, 128 runs (173 atoms): 122 to 1,024 s each on 16 vCPUs (AMD EPYC, Intel Xeon).", "HSE06 single point, 3 runs (173 atoms): 577 to 1,211 s each on 16 vCPUs (AMD EPYC, Intel Xeon)."]}